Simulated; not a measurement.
{"formula": "Rb2CaPaTe4", "space_group": "P2/m", "property": "orbital make-up of the electronic states", "method": {"name": "r²SCAN+rVV10, with Löwdin's projections of the states", "program": "our DFT code", "known_error": "In our tests on 61 crystals, our DFT code and VASP agreed within 0.05 eV on a centre and 1 point on a share nine times in ten, but another choice of orbitals often changes a share by 10 to 60% of itself, and typically moves a centre by 0.1 eV, or by 0.3 for an early metal's d and 0.7 for a metal's p."}, "notes": ["Our DFT code projects the states on free atoms' orbitals, made orthogonal by Löwdin's method, and our own script averages over energy, so counts and shares are approximate.", "A shell's centre is the mean energy of the middle 80% of its filled states, over all its element's atoms, and its marks are the means around their 10% and 90% points. Its count includes its share of the bonds, so a formally empty shell has one too.", "Energies are from the valence-band top, and states are counted down to −12 eV, or −17 for Rb 4p, Pa 6d, Te 5s and Te 5p. A shell may have gaps between its marks, so its centre is a mean and needn't be a level. Weight in a distant band can pull a mark far out, and the centre too.", "In reality the 5f states of Pa are much changed by spin–orbit coupling and by correlation, which are left out, so their figures are only a rough guide.", "The shares of the highest filled and the lowest empty state are means over any states that are degenerate with them. Those within 0.3 eV can differ, since a flatter band nearby can outweigh that state.", "The rest of the states lies in shells that aren't named, such as most elements' outer s, or in no orbital, as between the atoms. Most metals' empty p shells aren't projected on, so their neighbours' counts and shares take in part of that weight.", "The empty d shell of Ca is projected on for the shares, and not for the counts.", "The d shells of Ca and Pa are wide enough to take in part of the neighbours' states, so their weight in the filled states can be too high.", "These states are calculated without spin–orbit coupling, which would split Rb 4p and Te 5p.", "The remaining notes are on the crystal's structure and ground state.", "Few compounds of Pa have been made, so a missing competing phase is likelier than usual.", "A partly filled 5f shell has several states in r²SCAN, and a calculation can end in one that is up to 0.1 eV per atom above the lowest, with another gap and another ranking of the magnetic orders.", "With moments on an open 5f shell, the gap in r²SCAN+rVV10 was typically one to two thirds of HSE06's in our tests, both without spin–orbit coupling, which may narrow them.", "With spin–orbit coupling a gap in r²SCAN+rVV10 is usually too narrow, so it needn't be nearer the real one than the gap without.", "r²SCAN+rVV10 can choose the wrong magnetic order, or give one to a crystal that really has none."], "caution": "The crystal's structure or ground state is in some doubt; see the notes after the results.", "values": {"filled_shells": {"Rb 4p": {"electrons_per_atom": 6.0, "centre_eV": -11.72, "lower_mark_eV": -12.0, "upper_mark_eV": -11.2}, "Pa 6d": {"electrons_per_atom": 2.5, "centre_eV": null, "lower_mark_eV": null, "upper_mark_eV": -1.9}, "Pa 5f": {"electrons_per_atom": 1.8, "centre_eV": -0.69, "lower_mark_eV": -2.2, "upper_mark_eV": 0.0}, "Te 5s": {"electrons_per_atom": 1.7, "centre_eV": -10.54, "lower_mark_eV": -11.3, "upper_mark_eV": -10.0}, "Te 5p": {"electrons_per_atom": 4.9, "centre_eV": -2.15, "lower_mark_eV": -3.3, "upper_mark_eV": -1.3}}, "shares_within_0.3_eV_of_the_valence_band_top_percent": {"Pa 5f": 99}, "shares_within_0.3_eV_of_the_conduction_band_bottom_percent": {"Pa 5f": 77, "Pa 6d": 11, "Te 5p": 5, "Ca 3d": 2, "the rest": 4}, "shares_of_the_highest_filled_state_percent": {"Pa 5f": 99, "Te 5p": 1}, "shares_of_the_lowest_empty_state_percent": {"Pa 5f": 85, "Pa 6d": 9, "Te 5p": 2, "Te 5s": 1, "the rest": 3}}, "structure": {"cell": {"a": 7.907, "b": 4.609, "c": 8.806, "beta": 107.46}, "sites": [["Rb", "1a", 0, 0, 0], ["Rb", "1e", 0.5, 0.5, 0], ["Ca", "1f", 0, 0.5, 0.5], ["Pa", "1g", 0.5, 0, 0.5], ["Te", "2m", 0.2451, 0, 0.7033], ["Te", "2n", 0.2728, 0.5, 0.2959]], "relaxed_in": "r²SCAN+rVV10", "starting_structure": "a calculated one from the Alexandria database"}, "ground_state": {"method": "r²SCAN+rVV10", "program": "our DFT code", "energy_above_hull_meV_per_atom": 0, "magnetic_order": "antiferromagnetic"}, "notes_on_the_results": {"notes": ["Part of Pa 6d lies far down, among the s bands, which pull its lower mark down to −10.6 eV, and can pull its centre too, which comes out at −3.57 eV, so neither is given as a value.", "The highest energy at which Rb 4p holds most of the states is −11.42 eV, and the next band begins 0.05 eV above that.", "The remaining notes are on the crystal's structure and ground state.", "The ground state's moments on protactinium are the spins alone, without the orbital moments that spin–orbit coupling brings. The real moments on protactinium, and their order, may be quite different, or they may vanish.", "The ground state's band edges weren't searched for again with spin–orbit coupling, so its gap with that may be too wide."]}, "run_times": {"this_property": ["Our DFT code, r²SCAN+rVV10 single point with density of states, 2 runs (32 atoms, 36 k-points, 200-point k-mesh for the density of states, spin-polarised): 15 to 20 min each on 16 vCPUs (Intel Xeon).", "Of these, the runs added for the analysis of the shells (methods run: r²SCAN+rVV10) used 4.1 vCPU-hours.", "Of these, the runs added for the analysis of the band edges (methods run: r²SCAN+rVV10) used 5.4 vCPU-hours.", "A calculation may also rest on runs that weren't added for it."]}}